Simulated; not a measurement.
{"formula": "ZnInBr3", "space_group": "P1", "property": "band gap", "method": {"name": "HSE06, without phonons or spin–orbit coupling, but for the values that name the coupling", "program": "dft", "known_error": "In our tests on 31 oxides and halides of Zn, Cd, Ga, In, Ge, Sn or Sb, HSE06's gap was nearly always narrower than the measured one, by 0.55 eV on average."}, "notes": ["HSE06's band edges were sought on its k-mesh, at points where the ground state's bands lie at or near their edges, and where its own levels pointed to a narrower gap. So a place that symmetry doesn't fix is usually taken from those bands, and is only rough.", "Coordinates of k are in the reciprocal axes of the conventional cell."], "caution": "The crystal's structure or ground state is in some doubt; see the notes after the results.", "values": {"band_gap_eV": 3.7, "gap_type": "indirect", "valence_top_at": "zone-boundary point k = (0.5, 0, −0.5)", "conduction_bottom_at": "near k = (0.38, 0, −0.5)", "least_direct_gap_eV": 3.74, "least_direct_gap_at": "near k = (−0.41, 0.01, 0.5)", "band_gap_with_spin_orbit_eV": 3.63}, "structure": {"cell": {"a": 6.625, "b": 6.337, "c": 7.549, "alpha": 78.56, "beta": 90.05, "gamma": 86.14}, "sites": [["Zn", "1a", 0, 0, 0], ["Zn", "1a", 0.496, 0.0651, 0.701], ["In", "1a", 0.054, 0.6859, 0.5737], ["In", "1a", 0.5645, 0.5337, 0.14], ["Br", "1a", 0.041, 0.6208, 0.009], ["Br", "1a", 0.304, 0.2642, 0.4526], ["Br", "1a", 0.3458, 0.1184, 0.9867], ["Br", "1a", 0.5281, 0.6921, 0.6871], ["Br", "1a", 0.84, 0.1837, 0.7139], ["Br", "1a", 0.8171, 0.0782, 0.2485]], "relaxed_in": "r²SCAN+rVV10", "starting_structure": "a calculated one from the Open Quantum Materials Database"}, "ground_state": {"method": "r²SCAN+rVV10", "program": "dft", "energy_above_hull_meV_per_atom": 22, "band_gap_eV": 3.19, "magnetic_order": "none"}, "notes_on_the_results": {"notes": ["At their nearest, the two edges' k-points lie 0.11 Å⁻¹ apart.", "The gap with spin–orbit coupling is HSE06's, less the 0.07 eV that the coupling takes from the gap in r²SCAN on this structure.", "The remaining notes are on the crystal's structure and ground state.", "The crystal's relaxation moved far from the starting structure."]}, "run_times": {"this_property": ["HSE06 single point with band energies (10 atoms, 3×3×3 k-mesh, bands at 10 k-points): 44 s on 16 vCPUs (Intel Xeon).", "r²SCAN single point (10 atoms, 36 k-points): 12 s on 4 vCPUs (AMD EPYC).", "r²SCAN single point (10 atoms, 120 k-points): 9 s on 16 vCPUs (Intel Xeon).", "r²SCAN single point with band energies, 2 runs (10 atoms, 36 k-points): 22 s (bands at 75 k-points) and 25 s (bands at 141 k-points) on 16 vCPUs (Intel Xeon).", "r²SCAN single point with band energies (10 atoms, 36 k-points, bands at 45 k-points): 22 s on 4 vCPUs (AMD EPYC).", "r²SCAN+SOC single point with band energies (10 atoms, 36 k-points, with a search for the band edges over many further k-points): 2.9 min on 16 vCPUs (Intel Xeon).", "Together these used 75 vCPU-minutes.", "Of these, the runs added for a study of the band edges with spin–orbit coupling (methods run: r²SCAN, r²SCAN+SOC) used 63 vCPU-minutes.", "A calculation may also rest on runs that weren't added for it."]}}